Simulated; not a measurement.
{"formula": "MgNiGa6", "space_group": "R-3m", "property": "Bader charges", "method": {"name": "r²SCAN, with Bader's analysis of the density", "program": "our DFT code", "known_error": "In our tests on over 100 crystals, our DFT code's and VASP's mean charges of an element differed by 0.01 e in the median, and by about 0.3 e at most, in perchlorates, where our DFT code's match a calculation with all the electrons."}, "notes": ["A Bader charge is not an oxidation state: in a salt it's usually smaller, and in an alloy it also counts how the atoms share the space.", "Our own script averages the atoms' charges, and gives any maximum of the density on a bond between two like atoms of a non-metal or metalloid to those atoms.", "Electrons between the atoms, as in an electride, count as an atom's unless the density has a maximum there."], "structure": {"cell": {"a": 8.452, "c": 6.883}, "sites": [["Mg", "3a", 0, 0, 0], ["Ni", "3b", 0, 0, 0.5], ["Ga", "18h", 0.1409, 0.8591, 0.6544]], "relaxed_in": "r²SCAN", "starting_structure": "a calculated one from the Alexandria database"}, "values": {"mean_charges_e": {"Mg": 1.59, "Ni": -0.7, "Ga": -0.15}, "mean_basin_volumes_Å3": {"Mg": 6.4, "Ni": 15.7, "Ga": 20.0}}, "ground_state": {"method": "r²SCAN", "program": "our DFT code", "energy_above_hull_meV_per_atom": 128, "magnetic_order": "none"}, "run_times": {"this_property": ["Our DFT code, r²SCAN single point with Bader charges (8 atoms, 9×9×9 k-mesh): 31 s on 4 vCPUs (AMD EPYC)."]}}